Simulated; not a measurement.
{"formula": "Fr2Au2P2Se6", "space_group": "C2/m", "property": "Mössbauer parameters", "of": {"nucleus": "197Au"}, "method": {"name": "r²SCAN+rVV10", "program": "dft", "known_error": "Those of linear gold(I) were 11 to 38% too small, and those of square-planar gold(III) up to 1.9 mm/s off, most of all where the measured one is near zero."}, "notes": ["Spin–orbit coupling is left out, which can move the gradients at and beside Au. In our tests it moved some heavy elements' by next to nothing, and Bi's in Bi₂Se₃ by over half.", "The line was fitted to shifts from −1.47 to +2.45 mm/s, so one outside that range may be further off.", "The remaining notes are on the crystal's structure and ground state.", "Nearly all the compounds of Fr from which the hull is built are copies of like elements' compounds, so a missing competing phase is likelier than usual.", "The gap in r²SCAN+rVV10 is typically 20 to 30% too narrow, by our tests."], "values": {"sites": {"Au": {"isomer_shift_mm_per_s": null, "quadrupole_splitting_mm_per_s": -5.22, "Vzz_1e21_V_per_m2": -49.1, "asymmetry": 0.11, "Vzz_axis": "towards a neighbouring Se"}}}, "structure": {"cell": {"a": 12.886, "b": 7.52, "c": 8.218, "beta": 111.84}, "sites": [["Fr", "4i", 0.2059, 0, 0.7452], ["Au", "4g", 0, 0.259, 0], ["P", "4i", 0.4718, 0, 0.3518], ["Se", "4i", 0.2935, 0, 0.2345], ["Se", "8j", 0.0589, 0.2538, 0.3149]], "relaxed_in": "r²SCAN+rVV10", "starting_structure": "a guess, made by putting other elements into another crystal's structure, with its cell estimated from like compounds, by learned potentials and a fit to DFT's volumes"}, "ground_state": {"method": "r²SCAN+rVV10", "program": "dft", "energy_above_hull_meV_per_atom": 0, "magnetic_order": "none"}, "notes_on_the_results": {"notes": ["The parameters are for atoms at rest. Velocities are for the γ ray of 77.3 keV. The splitting has the sign of eQVzz, for the ground level's tabulated quadrupole moment Q of +547 mb (Stone, IAEA, INDC(NDS)-0833, 2021).", "At Au the isomer shift comes out as +2.54 mm/s.", "By Löwdin's projections in the DFT code, Au's d orbitals hold 9.73 electrons, and dxy + dx²−y² − (dxz + dyz)/2 − dz² is +0.22, with z along the axis of Vzz. These counts move charge from anions to cations, so they compare only between sites with like neighbours, and to about 0.03 electron. A positive imbalance makes Vzz more positive, but uneven p orbitals, which aren't counted, often outweigh it.", "The isomer shift is against a source in Pt, from the density at the nucleus by a straight line that is fitted to the measured shifts of 12 sites. It misses those by nearly a fifth of their range, so the shift isn't given as a value."]}, "run_times": {"this_property": ["r²SCAN+rVV10 single point with electric field gradients (12 atoms, 100 k-points): 40 s on 4 vCPUs (Intel Xeon).", "r²SCAN+rVV10 single point (12 atoms, 100 k-points): 27 s on 16 vCPUs (Intel Xeon).", "Together these used 9.9 vCPU-minutes."]}}